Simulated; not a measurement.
{"formula": "Ba2SnO4", "space_group": "I4/mmm", "property": "electric field gradients and quadrupole couplings", "method": {"name": "r²SCAN", "program": "dft", "known_error": "In our tests on 74 crystals, 83 quadrupole couplings of various elements lay typically 10% from the measured ones, and within 25% four times in five, though small ones can be far off."}, "notes": ["The gradients are for atoms at rest. Vzz is the tensor's principal value of largest size. A coupling is the size of eQVzz/h, for the isotope's tabulated quadrupole moment Q (Stone, IAEA, INDC(NDS)-0833, 2021). A site's number counts its element's sites in the structure's order.", "Spin–orbit coupling is left out, which can move the gradients at and beside Sn. In our tests it moved some heavy elements' by next to nothing, and Bi's in Bi₂Se₃ by over half.", "The remaining notes are on the crystal's structure and ground state.", "The gap in r²SCAN is typically 20 to 30% too narrow, by our tests."], "values": {"sites": {"Ba": {"Vzz_1e21_V_per_m2": -5.06, "asymmetry": 0.0, "isotope": "137Ba", "quadrupole_coupling_size_MHz": 28.9, "highest_NQR_line_MHz": 14.4}, "Sn": {"Vzz_1e21_V_per_m2": -9.76, "asymmetry": 0.0}, "O1": {"Vzz_1e21_V_per_m2": 8.96, "asymmetry": 0.11, "Vzz_axis": "at right angles to c (towards a neighbouring Sn)", "isotope": "17O", "quadrupole_coupling_size_MHz": 5.55, "highest_NQR_line_MHz": 1.66}, "O2": {"Vzz_1e21_V_per_m2": 5.72, "asymmetry": 0.0, "Vzz_axis": "along c (towards a neighbouring Sn)", "isotope": "17O", "quadrupole_coupling_size_MHz": 3.54, "highest_NQR_line_MHz": 1.06}}}, "structure": {"cell": {"a": 4.159, "c": 13.311}, "sites": [["Ba", "4e", 0, 0, 0.3538], ["Sn", "2a", 0, 0, 0], ["O", "4c", 0, 0.5, 0], ["O", "4e", 0, 0, 0.1552]], "relaxed_in": "r²SCAN", "starting_structure": "a measured one from the Crystallography Open Database"}, "ground_state": {"method": "r²SCAN", "program": "dft", "energy_above_hull_meV_per_atom": 0, "magnetic_order": "none"}, "notes_on_the_results": {"notes": ["By Löwdin's projections, O1's p orbital along the axis of Vzz holds 1.54 electrons, and the two across it 1.76 each on average; O2's p orbital along the axis of Vzz holds 1.57 electrons, and the two across it 1.73 each on average. These counts move charge from anions to cations, so they compare only between sites with like neighbours, and to about 0.03 electron. They can explain a change of tens of percent in a gradient, but no smaller one."]}, "run_times": {"this_property": ["r²SCAN single point with electric field gradients (7 atoms, 400 k-points): 9 s on 4 vCPUs (Intel Xeon).", "r²SCAN single point (7 atoms, 400 k-points): 8 s on 4 vCPUs (Intel Xeon).", "Together these used 68 vCPU-seconds."]}}